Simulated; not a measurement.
{"formula": "Cd3BeSe4", "space_group": "P-43m", "property": "Raman spectrum", "method": {"name": "harmonic modes at Γ, from force constants by displacements in r²SCAN+rVV10, and Born charges and Raman tensors by perturbation theory in r²SCAN, with Placzek's formula for a powder's areas at 532 nm and 300 K, off resonance", "program": "The DFT code, with our own scripts for the modes, their symmetries and their areas", "known_error": "In our tests on 40 insulators, half of 110 measured Raman lines were met within 1.4%, and nine in ten within 7%; the line of largest area was the one that is measured strongest in 8 of 10 crystals (whose spectra we took from memory), and no efficiency was set against a measured one."}, "notes": ["Strongest means of largest area. Widths aren't calculated, and a narrow line may stand taller.", "Only a few kinds of bond are examined in naming a mode's motion, so it may also stretch others.", "The remaining notes are on the crystal's structure and ground state.", "The gap in r²SCAN+rVV10 is typically 20 to 30% too narrow, by our tests."], "caution": "Some of these results are doubtful; see the notes after them.", "structure": {"cell": {"a": 5.855}, "sites": [["Cd", "3c", 0, 0.5, 0.5], ["Be", "1a", 0, 0, 0], ["Se", "4e", 0.2238, 0.2238, 0.2238]], "relaxed_in": "r²SCAN+rVV10", "starting_structure": "a calculated one from the Alexandria database"}, "values": {"lines_allowed_by_symmetry": 6, "strongest_line_cm-1": 69, "strongest_line_percent_of_area": 67, "strongest_line_efficiency_1e-9_per_cm_per_sr": 1800, "total_efficiency_1e-9_per_cm_per_sr": 2700, "lines": [{"frequency_cm-1": 69, "symmetry": "T2", "area_percent_of_strongest": 100, "kinetic_energy_and_motion": "Cd 64%, Se 33%"}, {"frequency_cm-1": 167, "symmetry": "T2", "area_percent_of_strongest": 3, "kinetic_energy_and_motion": "Cd 60%, Se 40%; stretches Cd–Se"}, {"frequency_cm-1": 177, "symmetry": "T2", "area_percent_of_strongest": 7, "kinetic_energy_and_motion": "Se 76%, Cd 24%; bends BeSe₄ groups"}, {"frequency_cm-1": 185, "symmetry": "E", "area_percent_of_strongest": "<1", "kinetic_energy_and_motion": "Se 100%; bends BeSe₄ groups"}, {"frequency_cm-1": 188, "symmetry": "A1", "area_percent_of_strongest": 29, "kinetic_energy_and_motion": "Se 100%; stretches Be–Se symmetrically"}, {"frequency_cm-1": 425, "symmetry": "T2", "area_percent_of_strongest": 9, "kinetic_energy_and_motion": "Be 95%; stretches Be–Se antisymmetrically"}], "optical_modes_by_where_symmetry_allows_them": {"Raman": "A1 + E", "Raman and infrared": "4T2", "neither Raman nor infrared": "2T1"}, "mean_electronic_permittivity": 6.31}, "ground_state": {"method": "r²SCAN+rVV10", "program": "dft", "energy_above_hull_meV_per_atom": 37, "magnetic_order": "none"}, "notes_on_the_results": {"notes": ["With a least direct gap of only 1.63 eV in r²SCAN+rVV10, the Raman strengths are rough, and in our test a gap of 1.2 eV gave ZnO the wrong strongest line. They grow fast as a gap narrows, so any error in the gap shows in them, and a laser of 2.33 eV that is near the real gap, or above it, gives other strengths, by resonance.", "Polar modes are given at their transverse frequencies, with only the Raman area that is scattered within about 15 cm⁻¹ of those. Their longitudinal and oblique waves scatter at other frequencies, up to 446 cm⁻¹, and are left out of the lines, the total and the shares.", "A separate calculation of its harmonic spectrum, by frozen waves, found no imaginary mode at its own wavevectors."]}, "run_times": {"this_property": ["r²SCAN+rVV10 finite-difference Γ-point phonons with their ground state (8 atoms, 5×5×5 k-mesh): 35 s on 16 vCPUs (AMD EPYC).", "r²SCAN DFPT permittivity and Born charges with their ground state (8 atoms, 5×5×5 k-mesh, further k-points of its own for the field's response): 50 s on 4 vCPUs (Intel Xeon 6975P-C).", "r²SCAN DFPT Raman tensors and χ⁽²⁾ with their ground state (8 atoms, 4×4×4 k-mesh, 7×7×7 k-mesh for the density and further k-points of its own for the field's response): 95 s on 16 vCPUs (AMD EPYC).", "Together these used 38 vCPU-minutes."]}}